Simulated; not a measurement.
{"formula": "Ce2AuS4", "space_group": "C2/m", "property": "relaxed structure and formation energy", "method": {"name": "r²SCAN+rVV10", "program": "dft", "known_error": "On compounds with a large volume per atom in our tests, it missed measured formation enthalpies by 0.06 eV per atom and volumes by 1.7% on average. Its competing phases and elements may have used any of our builds. Put on one zero, their energies agreed within 0.13 meV per atom in nine of ten, but about one magnetic run in fifty ended in another state."}, "notes": ["A learned potential took the relaxation's first steps, and DFT finished it. No distortion of lower symmetry was looked for, except any that an order of spins or orbitals brings, so the crystal may be unstable against one.", "The values with spin–orbit coupling rest on a further run, with no atom moved and the spins started along c. All the others leave it out.", "The hull is built from a list of measured and predicted phases of these elements, in the same method. Most of those were relaxed by a learned potential and then loosely by DFT, which in a few left the potential's cell as it was.", "In our tests the cohesive energies of 22 transition metals missed by 0.4 eV per atom on average, and a compound carries its elements' errors in proportion.", "A label such as Ce1 counts that element's sites, in the structure's order.", "The formation energy is relative to fcc Ce, fcc Au and orthorhombic S₈.", "Our list of phases has no other structure of this formula, so none was compared.", "r²SCAN leaves the 4f electron of trivalent Ce at the Fermi level, which can make an insulator a metal. A partly filled 4f shell has several states in r²SCAN, and a calculation can end in one that is up to 0.1 eV per atom above the lowest.", "r²SCAN+rVV10 can give a metal moments that are too large, or that the real one lacks, and can choose the wrong order.", "The moment on Ce is the spin alone, without the orbital moment, which opposes the spin and is usually larger."], "caution": "Some of these results are doubtful; see the notes after them.", "values": {"formation_energy_eV_per_atom": -1.726, "energy_above_hull_meV_per_atom": 59, "cohesive_energy_eV_per_atom": 5.27, "band_gap_eV": 0.0, "states_at_fermi_level_per_eV_per_atom": 1.07, "unenhanced_sommerfeld_coefficient_mJ_per_K2_per_mol_of_atoms": 2.52, "density_g_per_cm3": 5.68, "volume_Å3_per_atom": 25.28, "magnetic_order": "antiferromagnetic", "kind_of_order_is_decided_in_this_method": true, "net_moment_μB_per_formula_unit": 0.0, "formation_energy_with_spin_orbit_eV_per_atom": -1.723, "band_gap_with_spin_orbit_eV": 0.0, "states_at_fermi_level_with_spin_orbit_per_eV_per_atom": 1.08, "dimensions_of_bonding": 3, "is_polar": false, "nearest_neighbours_Å": {"Au–S": 2.29, "Ce–S": 2.74}, "neighbours": {"Ce1 and Ce2": "7 S at 2.74 to 2.94 Å", "Au": "2 S at 2.29 Å (172° apart)", "S1": "4 Ce (2 at 2.74, 1 at 2.79 and 1 at 2.82 Å)", "S2": "4 Ce (1 at 2.81, 2 at 2.86 and 1 at 2.90 Å)", "S3 and S4": "1 Au at 2.29 Å and 3 Ce at 2.83 to 2.94 Å"}, "shortest_distances_of_other_pairs_Å": {"Au–Au": 3.16, "Ce–Au": 3.93}, "lowest_mixture_of_other_formulas": [{"formula": "Ce3S5", "space_group": "Pnma", "share_of_atoms": 0.762, "formation_energy_eV_per_atom": -2.321, "structure_is_by_analogy": true}, {"formula": "AuS", "space_group": "C2/m", "share_of_atoms": 0.191, "formation_energy_eV_per_atom": -0.089, "structure_is_from": "our own calculations"}, {"formula": "Au", "share_of_atoms": 0.048}], "energy_above_that_mixture_meV_per_atom": 59}, "structure": {"cell": {"a": 16.086, "b": 4.332, "c": 11.942, "beta": 121.71}, "sites": [["Ce", "4i", 0.1141, 0, 0.4365], ["Ce", "4i", 0.3193, 0, 0.1947], ["Au", "4i", 0.4029, 0, 0.8595], ["S", "4i", 0.0859, 0, 0.648], ["S", "4i", 0.2715, 0, 0.3974], ["S", "4i", 0.3078, 0, 0.9496], ["S", "4i", 0.4772, 0, 0.7403]], "relaxed_in": "r²SCAN+rVV10", "before_relaxation": {"source": "a calculated one from the Alexandria database", "space_group": "C2/m", "cell": {"a": 16.151, "b": 4.378, "c": 11.941, "beta": 121.3}, "sites": [["Ce", "4i", 0.1141, 0, 0.4355], ["Ce", "4i", 0.3205, 0, 0.197], ["Au", "4i", 0.4004, 0, 0.8565], ["S", "4i", 0.0858, 0, 0.6479], ["S", "4i", 0.2742, 0, 0.4013], ["S", "4i", 0.304, 0, 0.9471], ["S", "4i", 0.4778, 0, 0.7393]]}}, "notes_on_the_results": {"notes": ["The states at the Fermi level are averaged over about 0.1 eV. Its bands overlap so little that this average may be what gives it most of them, so they and the Sommerfeld coefficient are only rough.", "Through its 7 S, Ce1 shares edges with 9 Ce, and a corner with 1 Ce. Through its 7 S, Ce2 shares edges with 8 Ce, and a corner with 1 Ce. That count leaves out Au.", "The relaxed crystal is itself among the listed phases, one from Alexandria.", "Any gap is under 0.05 eV, as the valence and conduction bands touch or nearly do. They are at most 0.01 eV apart."]}, "run_times": {"relaxation_and_ground_state": ["The learned potential PET-MAD, first guess at the structure, which DFT may not use (14 atoms): 14 s on 4 vCPUs (AMD EPYC).", "r²SCAN+rVV10 single point, 37 runs: from 7 s (14 atoms, 108 k-points, light settings) to 3.9 min (28 atoms, 144 k-points, spin-polarised) on 16 vCPUs, summing to 31 min.", "r²SCAN+rVV10 relaxation (14 atoms, 108 k-points, spin-polarised, 5 steps): 21 s on 16 vCPUs (AMD EPYC).", "r²SCAN+rVV10 single point, 2 runs (28 atoms, 140 k-points, spin-polarised): 23 to 49 min each on 32 vCPUs (Intel Xeon).", "r²SCAN+rVV10 relaxation (28 atoms, 140 k-points, spin-polarised, 4 steps): 80 min on 32 vCPUs (Intel Xeon).", "r²SCAN+rVV10 single point with band energies, 2 runs (28 atoms, 140 k-points, bands at 126 k-points, spin-polarised): 3.5 to 4.3 min each on 16 vCPUs (Intel Xeon).", "r²SCAN+rVV10 single point with density of states (28 atoms, 36 k-points, 288-point k-mesh for the density of states, spin-polarised): 18 min on 16 vCPUs (Intel Xeon).", "r²SCAN+rVV10+SOC single point with density of states, with its SCF unconverged (28 atoms, 36 k-points, 288-point k-mesh for the density of states): 67 min on 16 vCPUs (Intel Xeon).", "r²SCAN+rVV10+SOC single point with density of states (28 atoms, 36 k-points, 288-point k-mesh for the density of states): 2.8 h on 32 vCPUs (Intel Xeon).", "Together these used 204 vCPU-hours."]}}